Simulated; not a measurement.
{"material": "amorphous Nb₅₈Ti₃₂Zr₁₀ oxide", "family": "optical oxide films and glasses", "design": {"base": "Nb", "second": "Zr", "second_percent": 10, "third": "Ti", "third_percent": 32, "fourth": null, "fourth_percent": 0}, "nominal_atomic_percent": {"Nb": 17.63, "O": 69.6, "Ti": 9.73, "Zr": 3.04}, "method": "One cell of this glass, which learned potentials quenched from the melt and DFT then relaxed. One cell's values scatter about the glass's. Springs kept the hot anions from pairing. So fast a quench leaves more disorder than a real glass has, and the composition may really crystallise or unmix. VASP then calculated the cells in r²SCAN+rVV10 at one k-point, without spin. A cell counts as relaxed if no force is over 0.15 eV/Å. A learned potential proposes how the ions follow a strain or a field, and directions in which it slides are pinned. That can leave one cell's modulus a fifth too high. The moduli are Voigt's averages, an upper bound. Neighbours are counted within 1.32 times the cation's usual distance to its three nearest anions, and their means are over the cations. The mean bond length averages each kind of bond's median. The formation energy is from the elements' crystals and molecules, whose runs had their own cutoff and k-meshes, with no correction. The electrons' responses are plain r²SCAN's. The spectrum is of independent electrons on a finer mesh, with the empty bands raised by HSE06's shift. Tauc's line is fitted where α is 30,000 to 200,000 per cm, and no gap is given where it ends well below the cells' lowest transitions. The index is at 633 nm, from ε∞ in a finite field, with that spectrum's dispersion.", "check_against_measurements": {"summary": "Against measurements on dense films and bulk glasses of oxides and oxynitrides, this method's mean error, and its root-mean-square error in a change, were: density 1% low and 5% (45 cases); Young's modulus 18% low and 21% (29 cases); index 1% high and 3% (34 cases); dielectric constant κ 3% low and 37% (76 cases); Tauc gap 13% low and 23% (31 cases, and 1 with no value). Over amorphous materials of all sorts, they were 1% high and 2% for 50 bond lengths, and 1% high and 13% for 53 coordination numbers. No formation energy or thermal conductivity was compared.", "properties": {"density": {"bar": "met", "least_change_taken_as_resolved": "12%"}, "Young's modulus": {"bar": "missed, with an error in a change of 21% (23% among films), against a bar of 11% and 64% for predicting no change", "least_change_taken_as_resolved": "26%"}, "refractive index": {"bar": "missed, with an error in a change of 4.1% among films, against a bar of 3.5% and 19% for predicting no change", "least_change_taken_as_resolved": "7%"}, "dielectric constant κ": {"bar": "missed, with an error in a change of 37% (45% among films), against a bar of 15% and 90% for predicting no change", "least_change_taken_as_resolved": "57%"}, "Tauc gap": {"bar": "missed, with an error in a change of 23%, against a bar of 9% and 39% for predicting no change", "least_change_taken_as_resolved": "26%"}, "mean bond length": {"bar": "missed, with an error in a change of 2.7% among films, against a bar of 2% and 22% for predicting no change", "least_change_taken_as_resolved": "4%"}, "mean coordination number": {"bar": "missed, with an error in a change of 13% (15% among films), against a bar of 10% and 69% for predicting no change", "least_change_taken_as_resolved": "17%"}}}, "atoms_in_the_cell": {"Nb": 18, "O": 71, "Ti": 10, "Zr": 3}, "density_g_per_cm3": 4.412, "youngs_modulus_gpa": 96.806, "mean_coordination": 5.839, "mean_bond_length_angstrom": 2.002, "formation_energy_ev_per_atom": -3.054, "static_dielectric_constant": 22.573, "refractive_index": 2.262, "tauc_gap_ev": 4.105, "bulk_modulus_gpa": 77.352, "shear_modulus_gpa": 37.48, "electronic_dielectric_constant": 4.842, "hse06_gap_between_levels_at_gamma_ev": 4.169, "failures": [], "structure_from_the_learned_potential": {"cubic_cell_side_angstrom": 11.046, "positions_angstrom": {"Nb": [[4.742, 4.349, 9.188], [1.329, 2.23, 0.021], [8.056, 8.498, 8.035], [5.399, 0.802, 7.807], [10.758, 1.004, 2.419], [1.583, 10.668, 7.303], [3.311, 10.381, 9.876], [11.03, 6.39, 9.154], [6.458, 7.716, 3.425], [9.188, 8.905, 1.996], [3.093, 6.804, 10.691], [4.679, 10.724, 2.255], [7.12, 0.038, 10.77], [9.152, 5.75, 5.121], [6.063, 4.642, 1.068], [9.26, 3.238, 10.499], [7.229, 10.688, 5.029], [3.793, 8.567, 5.052]], "O": [[5.322, 11.018, 9.667], [2.456, 1.115, 10.154], [7.711, 9.326, 3.512], [3.079, 5.519, 9.093], [4.114, 2.686, 8.442], [0.034, 2.782, 9.655], [10.156, 10.62, 1.494], [9.938, 5.173, 10.699], [5.726, 9.007, 4.882], [10.593, 2.415, 0.942], [4.878, 6.671, 4.534], [5.988, 0.427, 3.728], [1.58, 1.241, 1.653], [6.672, 7.405, 7.696], [1.625, 9.906, 9.081], [1.208, 6.623, 10.637], [9.51, 7.508, 8.768], [1.477, 2.69, 3.734], [9.918, 7.38, 5.51], [2.338, 3.632, 0.651], [4.157, 7.391, 6.783], [9.238, 1.896, 3.045], [2.578, 9.338, 6.163], [9.866, 7.616, 0.826], [10.815, 4.787, 4.933], [7.23, 1.605, 5.436], [4.061, 4.827, 7.049], [7.323, 6.58, 4.793], [7.236, 5.96, 0.307], [7.974, 7.332, 2.286], [6.25, 10.588, 6.797], [3.542, 10.992, 8.003], [6.2, 4.907, 8.296], [7.66, 9.867, 9.199], [8.347, 9.21, 6.327], [3.88, 1.729, 2.983], [3.646, 8.432, 9.985], [3.47, 10.357, 3.83], [5.667, 3.439, 10.723], [8.58, 3.555, 8.899], [1.283, 7.206, 8.079], [0.073, 9.841, 6.512], [9.242, 5.257, 2.815], [2.044, 5.909, 5.721], [5.328, 9.027, 2.303], [5.946, 0.604, 1.09], [2.806, 7.697, 3.796], [0.793, 1.203, 7.843], [9.085, 10.901, 4.812], [2.321, 0.934, 5.832], [0.622, 0.136, 3.85], [6.169, 4.001, 5.756], [1.65, 3.4, 6.561], [6.564, 3.5, 2.806], [2.224, 5.017, 3.188], [8.325, 1.426, 10.638], [3.721, 3.51, 4.809], [7.847, 9.785, 0.775], [4.324, 4.37, 2.17], [9.792, 2.591, 6.741], [4.712, 1.646, 6.173], [6.773, 1.963, 8.116], [8.442, 3.814, 4.752], [3.54, 10.475, 0.753], [3.209, 7.014, 1.451], [5.622, 6.357, 2.266], [10.355, 8.816, 3.439], [8.388, 5.309, 6.752], [4.698, 5.63, 10.83], [0.033, 4.865, 8.18], [8.148, 3.839, 0.977]], "Ti": [[3.754, 6.177, 2.997], [2.847, 3.292, 2.473], [2.76, 6.335, 7.275], [8.456, 3.535, 3.0], [9.991, 9.304, 5.22], [0.153, 2.943, 7.674], [2.284, 0.85, 4.101], [3.495, 3.065, 6.558], [8.898, 5.975, 1.064], [1.46, 4.399, 4.834]], "Zr": [[5.576, 2.458, 4.379], [7.849, 3.217, 6.82], [5.895, 5.941, 6.368]]}}, "structure_relaxed_by_dft": {"cubic_cell_side_angstrom": 11.025, "positions_angstrom": {"Nb": [[4.723, 4.333, 9.153], [1.375, 2.3, 10.959], [8.031, 8.531, 8.007], [5.361, 0.786, 7.816], [10.834, 1.066, 2.426], [1.563, 10.636, 7.336], [3.306, 10.326, 9.896], [10.966, 6.373, 9.115], [6.435, 7.694, 3.398], [9.177, 8.937, 1.986], [3.063, 6.749, 10.673], [4.678, 10.722, 2.254], [7.106, 0.069, 10.742], [9.136, 5.756, 5.116], [6.045, 4.585, 1.065], [9.26, 3.243, 10.481], [7.23, 10.674, 5.028], [3.787, 8.547, 5.053]], "O": [[5.291, 10.989, 9.684], [2.473, 1.106, 10.136], [7.729, 9.29, 3.52], [3.053, 5.475, 9.077], [4.099, 2.63, 8.428], [0.064, 2.867, 9.607], [10.167, 10.663, 1.534], [9.89, 5.195, 10.645], [5.727, 8.972, 4.88], [10.612, 2.394, 0.863], [4.855, 6.649, 4.532], [6.005, 0.425, 3.713], [1.677, 1.424, 1.646], [6.66, 7.416, 7.686], [1.606, 9.863, 9.112], [1.183, 6.574, 10.595], [9.493, 7.548, 8.716], [1.461, 2.637, 3.756], [9.891, 7.383, 5.505], [2.38, 3.708, 0.563], [4.153, 7.358, 6.789], [9.367, 1.977, 3.091], [2.561, 9.313, 6.169], [9.814, 7.642, 0.793], [10.795, 4.783, 4.913], [7.222, 1.599, 5.436], [4.053, 4.777, 7.065], [7.303, 6.557, 4.772], [7.196, 5.932, 0.296], [7.946, 7.337, 2.259], [6.243, 10.566, 6.797], [3.518, 10.94, 8.011], [6.202, 4.905, 8.307], [7.64, 9.899, 9.184], [8.331, 9.224, 6.296], [3.882, 1.699, 3.012], [3.651, 8.392, 10.0], [3.514, 10.343, 3.873], [5.644, 3.387, 10.708], [8.594, 3.513, 8.857], [1.285, 7.17, 8.049], [0.061, 9.832, 6.506], [9.212, 5.28, 2.818], [2.099, 5.866, 5.666], [5.334, 9.015, 2.292], [5.918, 0.632, 1.096], [2.81, 7.686, 3.777], [0.735, 1.186, 7.876], [9.092, 10.909, 4.781], [2.298, 0.955, 5.907], [0.726, 0.091, 3.797], [6.136, 3.983, 5.757], [1.62, 3.394, 6.565], [6.564, 3.471, 2.795], [2.185, 4.947, 3.137], [8.317, 1.451, 10.625], [3.679, 3.491, 4.826], [7.823, 9.812, 0.795], [4.308, 4.29, 2.185], [9.758, 2.563, 6.654], [4.696, 1.609, 6.143], [6.732, 1.957, 8.109], [8.395, 3.82, 4.744], [3.482, 10.451, 0.796], [3.163, 6.925, 1.457], [5.587, 6.302, 2.269], [10.367, 8.806, 3.41], [8.349, 5.305, 6.745], [4.673, 5.574, 10.802], [10.983, 4.876, 8.097], [8.148, 3.842, 0.98]], "Ti": [[3.727, 6.118, 3.008], [2.791, 3.229, 2.408], [2.747, 6.304, 7.257], [8.459, 3.559, 3.004], [9.985, 9.305, 5.181], [0.111, 2.935, 7.629], [2.338, 0.841, 4.17], [3.463, 3.0, 6.566], [8.851, 5.998, 1.058], [1.463, 4.365, 4.811]], "Zr": [[5.561, 2.46, 4.375], [7.83, 3.202, 6.815], [5.893, 5.94, 6.367]]}}, "run_times": ["melt and quench on the learned potential PET-MAD-S 1.6 (with VASP's single points, to correct its pressure), 6 runs (102 atoms): 7,778 to 8,838 s each on 4 vCPUs (AMD EPYC).", "r²SCAN+rVV10 relaxation in VASP, 6 runs (102 atoms): 632 to 2,081 s each on 16 vCPUs (AMD EPYC).", "r²SCAN response to a field in VASP, 4 runs (102 atoms): 1,855 to 3,014 s each on 16 vCPUs (AMD EPYC, Intel Xeon).", "r²SCAN+rVV10 force constants in VASP, 4 runs (102 atoms): 628 to 1,128 s each on 16 vCPUs (AMD EPYC, Intel Xeon).", "r²SCAN+rVV10 elastic constants in VASP, 6 runs (102 atoms): 1,216 to 1,937 s each on 16 vCPUs (AMD EPYC, Intel Xeon).", "HSE06 levels in VASP, 4 runs (102 atoms): 325 to 398 s each on 16 vCPUs (AMD EPYC).", "r²SCAN optical spectrum in VASP, 4 runs (102 atoms): 953 to 1,189 s each on 16 vCPUs (AMD EPYC, Intel Xeon).", "r²SCAN response to a field in VASP (again, by damped steps, as the Born charges had missed their sum rule) (102 atoms): 5,232 s on 16 vCPUs (Intel Xeon)."]}